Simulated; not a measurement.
{"material": "amorphous Tm₀.₈Si₀.₂O₁.₃₇N₀.₁₅ on 4H-SiC", "family": "amorphous insulators on GaN and silicon carbide", "design": {"channel": "4H-SiC", "host": "Tm", "guest": "Si", "share": 0.2, "nitrogen": 0.1}, "what": "one periodic stack of amorphous Tm₀.₈Si₀.₂O₁.₃₇N₀.₁₅ and 4H-SiC(0001), with two interfaces", "formula": "Tm31C120H24N7O64Si128", "method": "Quenched from the melt with the learned potential PET-MAD, and partly relaxed in r²SCAN (our DFT code) with the channel's inner planes held. The barriers use this stack's line-up, HSE06 edges for the channel, and dielectric-dependent PBE0 edges for the vibrating glass. The channel is two mirrored halves, whose backs are capped with hydrogen and face each other across a gap.", "check_against_measurements": {"summary": "Barriers for holes were compared with 18 photoemission values from three groups, mostly of simple oxides on GaN. A change of insulator within one group's values was 0.63 eV off, against 1.03 eV for predicting no change, but among the metal oxides alone it was hardly better than predicting no change. Barriers for electrons failed the same check (1.6 eV off, no better than no change), and oxynitrides, the interface's own dipole and the other properties are unchecked.", "properties": {"barrier for holes": {"bar": "missed, with an error in a change of 0.63 eV, where 0.5 was allowed and predicting no change gives 1.03", "least_change_taken_as_resolved": "0.65 eV"}}, "failed": {"barrier for electrons": "an error in a change of 1.63 eV, against a bar of 0.50 and 1.60 for predicting no change"}}, "known_limit": "Against 12 measured cases on GaN and SiC, ten of this method's conduction edges were within about 0.8 eV, as often high as low. MgO's was about 3 eV too low, and that of an oxide of Al and Ti 1.5 eV too high. So a change in the barrier for electrons between insulators was no better than predicting none. Where our DFT code holds a lanthanide's 4f shell in the core, it uses pslibrary's PAW files with an added f projector. That projector was set by agreement with VASP, so a repeat in VASP isn't wholly independent.", "caveats": ["The learned potential treated Tm as Lu. DFT has Tm with its 4f shell in the core, so the edges leave out any 4f levels.", "By our own rule, a cell is partly crystallised if its cations' strongest Bragg peak is over half a perfect crystal's. Glassy ones have 0.15 to 0.4 of it, and some lie between.", "The hybrid's gaps of these glasses can miss those of real films by about 2 eV either way. Silica's is 9.9 eV against a measured 8.9 (Afanas'ev and Stesmans, 2000), and MgO's barriers on GaN are 2.3 eV for holes and 0.1 for electrons, against a measured 1.2 and 2.8 (Supardan and colleagues, 2019)."], "quench_ps": 13.8, "partly_crystallised": false, "strongest_bragg_peak_of_the_cations": 0.449, "barriers_ev": {"electrons": 0.282, "holes": 1.699}, "r2scan_gap_at_one_k_point_ev": 2.545, "largest_force_left_ev_angstrom": 0.078, "structure_from_learned_potential": {"lattice_angstrom": [[9.228, 5.328, 0.0], [-9.228, 5.328, 0.0], [0.0, 0.0, 44.489]], "sites_fractional": [["Si", 0.0027, 0.5098, 0.6166], ["Si", 0.1689, 0.8441, 0.6146], ["Si", 0.9998, 0.0044, 0.6159], ["Si", 0.1655, 0.3356, 0.615], ["Si", 0.333, 0.6636, 0.6158], ["Si", 0.3346, 0.1702, 0.6139], ["Si", 0.4988, 0.4982, 0.6186], ["Si", 0.6655, 0.835, 0.6183], ["Si", 0.4972, 0.0045, 0.6161], ["Si", 0.6662, 0.3338, 0.6157], ["Si", 0.8386, 0.6795, 0.6164], ["Si", 0.8303, 0.1676, 0.6171], ["C", 0.1686, 0.6723, 0.6022], ["C", 0.3352, 0.0046, 0.6003], ["C", 0.1658, 0.1692, 0.6012], ["C", 0.334, 0.4995, 0.6017], ["C", 0.4996, 0.8357, 0.6034], ["C", 0.5021, 0.3362, 0.6014], ["C", 0.666, 0.6696, 0.6033], ["C", 0.8311, 0.0017, 0.6029], ["C", 0.6665, 0.1679, 0.6019], ["C", 0.8342, 0.5062, 0.6034], ["C", 0.0015, 0.8402, 0.601], ["C", 0.997, 0.3375, 0.6029], ["Si", 0.1669, 0.6673, 0.5595], ["Si", 0.3339, 0.0007, 0.5587], ["Si", 0.1663, 0.1669, 0.5591], ["Si", 0.3339, 0.4998, 0.5595], ["Si", 0.5002, 0.8337, 0.56], ["Si", 0.5006, 0.3343, 0.5593], ["Si", 0.6662, 0.6672, 0.5602], ["Si", 0.8324, 0.9999, 0.5599], ["Si", 0.6665, 0.1667, 0.5594], ["Si", 0.8334, 0.5012, 0.5599], ["Si", 0.9999, 0.8345, 0.559], ["Si", 0.999, 0.3341, 0.5598], ["C", 0.1667, 0.5, 0.5454], ["C", 0.3333, 0.8333, 0.5454], ["C", 0.1667, 1.0, 0.5454], ["C", 0.3333, 0.3333, 0.5454], ["C", 0.5, 0.6667, 0.5454], ["C", 0.5, 0.1667, 0.5454], ["C", 0.6667, 0.5, 0.5454], ["C", 0.8333, 0.8333, 0.5454], ["C", 0.6667, 1.0, 0.5454], ["C", 0.8333, 0.3333, 0.5454], ["C", 0.0, 0.6667, 0.5454], ["C", 0.0, 0.1667, 0.5454], ["Si", 0.1667, 0.5, 0.5028], ["Si", 0.3333, 0.8333, 0.5028], ["Si", 0.1667, 1.0, 0.5028], ["Si", 0.3333, 0.3333, 0.5028], ["Si", 0.5, 0.6667, 0.5028], ["Si", 0.5, 0.1667, 0.5028], ["Si", 0.6667, 0.5, 0.5028], ["Si", 0.8333, 0.8333, 0.5028], ["Si", 0.6667, 1.0, 0.5028], ["Si", 0.8333, 0.3333, 0.5028], ["Si", 0.0, 0.6667, 0.5028], ["Si", 0.0, 0.1667, 0.5028], ["C", 0.1667, 0.6667, 0.4886], ["C", 0.3333, 0.0, 0.4886], ["C", 0.1667, 0.1667, 0.4886], ["C", 0.3333, 0.5, 0.4886], ["C", 0.5, 0.8333, 0.4886], ["C", 0.5, 0.3333, 0.4886], ["C", 0.6667, 0.6667, 0.4886], ["C", 0.8333, 0.0, 0.4886], ["C", 0.6667, 0.1667, 0.4886], ["C", 0.8333, 0.5, 0.4886], ["C", 0.0, 0.8333, 0.4886], ["C", 0.0, 0.3333, 0.4886], ["Si", 0.1667, 0.6667, 0.4462], ["Si", 0.3333, 0.0, 0.4462], ["Si", 0.1667, 0.1667, 0.4462], ["Si", 0.3333, 0.5, 0.4462], ["Si", 0.5, 0.8333, 0.4462], ["Si", 0.5, 0.3333, 0.4462], ["Si", 0.6667, 0.6667, 0.4462], ["Si", 0.8333, 0.0, 0.4462], ["Si", 0.6667, 0.1667, 0.4462], ["Si", 0.8333, 0.5, 0.4462], ["Si", 0.0, 0.8333, 0.4462], ["Si", 0.0, 0.3333, 0.4462], ["C", 1.0, 0.5, 0.4322], ["C", 0.1667, 0.8333, 0.4322], ["C", 0.0, 0.0, 0.4322], ["C", 0.1667, 0.3333, 0.4322], ["C", 0.3333, 0.6667, 0.4322], ["C", 0.3333, 0.1667, 0.4322], ["C", 0.5, 0.5, 0.4322], ["C", 0.6667, 0.8333, 0.4322], ["C", 0.5, 1.0, 0.4322], ["C", 0.6667, 0.3333, 0.4322], ["C", 0.8333, 0.6667, 0.4322], ["C", 0.8333, 0.1667, 0.4322], ["Si", 1.0, 0.5, 0.3896], ["Si", 0.1667, 0.8333, 0.3896], ["Si", 0.0, 0.0, 0.3896], ["Si", 0.1667, 0.3333, 0.3896], ["Si", 0.3333, 0.6667, 0.3896], ["Si", 0.3333, 0.1667, 0.3896], ["Si", 0.5, 0.5, 0.3896], ["Si", 0.6667, 0.8333, 0.3896], ["Si", 0.5, 1.0, 0.3896], ["Si", 0.6667, 0.3333, 0.3896], ["Si", 0.8333, 0.6667, 0.3896], ["Si", 0.8333, 0.1667, 0.3896], ["C", 0.1667, 0.6667, 0.3754], ["C", 0.3333, 0.0, 0.3754], ["C", 0.1667, 0.1667, 0.3754], ["C", 0.3333, 0.5, 0.3754], ["C", 0.5, 0.8333, 0.3754], ["C", 0.5, 0.3333, 0.3754], ["C", 0.6667, 0.6667, 0.3754], ["C", 0.8333, 0.0, 0.3754], ["C", 0.6667, 0.1667, 0.3754], ["C", 0.8333, 0.5, 0.3754], ["C", 0.0, 0.8333, 0.3754], ["C", 0.0, 0.3333, 0.3754], ["H", 0.1667, 0.6667, 0.3514], ["H", 0.3333, 0.0, 0.3514], ["H", 0.1667, 0.1667, 0.3514], ["H", 0.3333, 0.5, 0.3514], ["H", 0.5, 0.8333, 0.3514], ["H", 0.5, 0.3333, 0.3514], ["H", 0.6667, 0.6667, 0.3514], ["H", 0.8333, 0.0, 0.3514], ["H", 0.6667, 0.1667, 0.3514], ["H", 0.8333, 0.5, 0.3514], ["H", 0.0, 0.8333, 0.3514], ["H", 0.0, 0.3333, 0.3514], ["Si", 0.9981, 0.5036, 0.9987], ["Si", 0.1645, 0.8365, 0.0003], ["Si", 0.9993, 0.0041, 0.003], ["Si", 0.1653, 0.3388, 0.9992], ["Si", 0.3316, 0.6681, 0.001], ["Si", 0.3328, 0.1703, 0.0011], ["Si", 0.4955, 0.5018, 0.0006], ["Si", 0.6706, 0.8387, 0.0], ["Si", 0.4989, 0.9993, 0.9978], ["Si", 0.6623, 0.3353, 0.9978], ["Si", 0.8333, 0.6708, 0.0013], ["Si", 0.8342, 0.1703, 0.9982], ["C", 0.1649, 0.6702, 0.0139], ["C", 0.3331, 0.001, 0.0134], ["C", 0.1657, 0.1715, 0.0142], ["C", 0.3301, 0.5016, 0.0149], ["C", 0.5012, 0.8354, 0.0135], ["C", 0.4994, 0.3361, 0.0145], ["C", 0.6665, 0.6695, 0.0139], ["C", 0.8335, 0.0045, 0.0147], ["C", 0.6651, 0.1685, 0.0121], ["C", 0.8305, 0.5017, 0.0129], ["C", 0.9994, 0.8361, 0.0153], ["C", 0.9986, 0.3369, 0.0134], ["Si", 0.1662, 0.6671, 0.0565], ["Si", 0.3337, 0.9999, 0.0563], ["Si", 0.1667, 0.1682, 0.0568], ["Si", 0.3324, 0.4999, 0.0568], ["Si", 0.5004, 0.8341, 0.0563], ["Si", 0.5003, 0.3338, 0.0566], ["Si", 0.6666, 0.6671, 0.0566], ["Si", 0.8331, 0.0011, 0.0569], ["Si", 0.6663, 0.167, 0.0555], ["Si", 0.8324, 0.4997, 0.0561], ["Si", 0.9999, 0.8334, 0.0574], ["Si", 0.9997, 0.334, 0.056], ["C", 0.1667, 0.5, 0.0706], ["C", 0.3333, 0.8333, 0.0706], ["C", 0.1667, 1.0, 0.0706], ["C", 0.3333, 0.3333, 0.0706], ["C", 0.5, 0.6667, 0.0706], ["C", 0.5, 0.1667, 0.0706], ["C", 0.6667, 0.5, 0.0706], ["C", 0.8333, 0.8333, 0.0706], ["C", 0.6667, 1.0, 0.0706], ["C", 0.8333, 0.3333, 0.0706], ["C", 0.0, 0.6667, 0.0706], ["C", 0.0, 0.1667, 0.0706], ["Si", 0.1667, 0.5, 0.1132], ["Si", 0.3333, 0.8333, 0.1132], ["Si", 0.1667, 1.0, 0.1132], ["Si", 0.3333, 0.3333, 0.1132], ["Si", 0.5, 0.6667, 0.1132], ["Si", 0.5, 0.1667, 0.1132], ["Si", 0.6667, 0.5, 0.1132], ["Si", 0.8333, 0.8333, 0.1132], ["Si", 0.6667, 1.0, 0.1132], ["Si", 0.8333, 0.3333, 0.1132], ["Si", 0.0, 0.6667, 0.1132], ["Si", 0.0, 0.1667, 0.1132], ["C", 0.1667, 0.6667, 0.1274], ["C", 0.3333, 0.0, 0.1274], ["C", 0.1667, 0.1667, 0.1274], ["C", 0.3333, 0.5, 0.1274], ["C", 0.5, 0.8333, 0.1274], ["C", 0.5, 0.3333, 0.1274], ["C", 0.6667, 0.6667, 0.1274], ["C", 0.8333, 0.0, 0.1274], ["C", 0.6667, 0.1667, 0.1274], ["C", 0.8333, 0.5, 0.1274], ["C", 0.0, 0.8333, 0.1274], ["C", 0.0, 0.3333, 0.1274], ["Si", 0.1667, 0.6667, 0.1698], ["Si", 0.3333, 0.0, 0.1698], ["Si", 0.1667, 0.1667, 0.1698], ["Si", 0.3333, 0.5, 0.1698], ["Si", 0.5, 0.8333, 0.1698], ["Si", 0.5, 0.3333, 0.1698], ["Si", 0.6667, 0.6667, 0.1698], ["Si", 0.8333, 0.0, 0.1698], ["Si", 0.6667, 0.1667, 0.1698], ["Si", 0.8333, 0.5, 0.1698], ["Si", 0.0, 0.8333, 0.1698], ["Si", 0.0, 0.3333, 0.1698], ["C", 1.0, 0.5, 0.1838], ["C", 0.1667, 0.8333, 0.1838], ["C", 0.0, 0.0, 0.1838], ["C", 0.1667, 0.3333, 0.1838], ["C", 0.3333, 0.6667, 0.1838], ["C", 0.3333, 0.1667, 0.1838], ["C", 0.5, 0.5, 0.1838], ["C", 0.6667, 0.8333, 0.1838], ["C", 0.5, 1.0, 0.1838], ["C", 0.6667, 0.3333, 0.1838], ["C", 0.8333, 0.6667, 0.1838], ["C", 0.8333, 0.1667, 0.1838], ["Si", 1.0, 0.5, 0.2264], ["Si", 0.1667, 0.8333, 0.2264], ["Si", 0.0, 0.0, 0.2264], ["Si", 0.1667, 0.3333, 0.2264], ["Si", 0.3333, 0.6667, 0.2264], ["Si", 0.3333, 0.1667, 0.2264], ["Si", 0.5, 0.5, 0.2264], ["Si", 0.6667, 0.8333, 0.2264], ["Si", 0.5, 1.0, 0.2264], ["Si", 0.6667, 0.3333, 0.2264], ["Si", 0.8333, 0.6667, 0.2264], ["Si", 0.8333, 0.1667, 0.2264], ["C", 0.1667, 0.6667, 0.2406], ["C", 0.3333, 0.0, 0.2406], ["C", 0.1667, 0.1667, 0.2406], ["C", 0.3333, 0.5, 0.2406], ["C", 0.5, 0.8333, 0.2406], ["C", 0.5, 0.3333, 0.2406], ["C", 0.6667, 0.6667, 0.2406], ["C", 0.8333, 0.0, 0.2406], ["C", 0.6667, 0.1667, 0.2406], ["C", 0.8333, 0.5, 0.2406], ["C", 0.0, 0.8333, 0.2406], ["C", 0.0, 0.3333, 0.2406], ["H", 0.1667, 0.6667, 0.2646], ["H", 0.3333, 0.0, 0.2646], ["H", 0.1667, 0.1667, 0.2646], ["H", 0.3333, 0.5, 0.2646], ["H", 0.5, 0.8333, 0.2646], ["H", 0.5, 0.3333, 0.2646], ["H", 0.6667, 0.6667, 0.2646], ["H", 0.8333, 0.0, 0.2646], ["H", 0.6667, 0.1667, 0.2646], ["H", 0.8333, 0.5, 0.2646], ["H", 0.0, 0.8333, 0.2646], ["H", 0.0, 0.3333, 0.2646], ["O", 0.3298, 0.1714, 0.9649], ["O", 0.2458, 0.3995, 0.8938], ["O", 0.7678, 0.5305, 0.8904], ["Si", 0.6549, 0.6794, 0.8274], ["Tm", 0.4652, 0.6223, 0.6891], ["Tm", 0.6337, 0.9954, 0.6847], ["O", 0.6658, 0.3273, 0.6528], ["O", 0.3151, 0.1551, 0.7134], ["Tm", 0.5029, 0.791, 0.9341], ["Si", 0.1234, 0.4702, 0.8303], ["Tm", 0.9921, 0.3441, 0.6787], ["O", 0.0345, 0.0346, 0.7144], ["O", 0.3266, 0.6655, 0.9643], ["O", 0.7576, 0.1462, 0.855], ["O", 0.446, 0.559, 0.7398], ["O", 0.3429, 0.1087, 0.8225], ["O", 0.62, 0.1809, 0.792], ["O", 0.0165, 0.5265, 0.6548], ["O", 0.4731, 0.9476, 0.8551], ["Tm", 0.6916, 0.587, 0.7502], ["Tm", 0.4345, 0.9737, 0.8045], ["O", 0.2511, 0.0679, 0.9097], ["N", 0.5001, 0.4903, 0.6567], ["Si", 0.1762, 0.9671, 0.8264], ["Si", 0.1157, 0.946, 0.8902], ["Tm", 0.4846, 0.1864, 0.6839], ["O", 0.4948, 0.0188, 0.653], ["O", 0.6862, 0.8506, 0.9632], ["O", 0.0655, 0.5594, 0.8505], ["O", 0.8427, 0.162, 0.962], ["N", 0.5613, 0.5038, 0.8431], ["O", 0.0742, 0.951, 0.7969], ["Tm", 0.4769, 0.1552, 0.9329], ["Tm", 0.2625, 0.2596, 0.9286], ["Tm", 0.1585, 0.5148, 0.9346], ["O", 0.8236, 0.1647, 0.6549], ["O", 0.6053, 0.1707, 0.894], ["N", 0.7664, 0.416, 0.837], ["Tm", 0.6946, 0.5172, 0.6758], ["Si", 0.6165, 0.0415, 0.8756], ["O", 0.4913, 0.9885, 0.9608], ["O", 0.4892, 0.507, 0.9647], ["O", 0.138, 0.8397, 0.9628], ["O", 0.1745, 0.8617, 0.6508], ["N", 0.8479, 0.5281, 0.7697], ["Tm", 0.8551, 0.8703, 0.6888], ["Tm", 0.6438, 0.5284, 0.9328], ["O", 0.9977, 0.3746, 0.9005], ["O", 0.3153, 0.9813, 0.767], ["Tm", 0.5335, 0.3131, 0.8143], ["O", 0.2987, 0.5729, 0.8284], ["O", 0.8676, 0.8153, 0.7505], ["O", 0.8176, 0.6943, 0.8369], ["Tm", 0.1775, 0.1717, 0.6792], ["Tm", 0.0321, 0.5472, 0.7468], ["O", 0.5564, 0.0897, 0.7178], ["Tm", 0.0557, 0.1329, 0.8129], ["O", 0.6813, 0.6705, 0.7049], ["O", 0.0035, 0.5123, 0.9625], ["N", 0.0601, 0.3004, 0.8445], ["Tm", 0.2048, 0.7269, 0.6763], ["Tm", 0.4451, 0.581, 0.8751], ["Tm", 0.3451, 0.3256, 0.7421], ["O", 0.7709, 0.9893, 0.7201], ["Tm", 0.8088, 0.354, 0.8827], ["O", 0.8535, 0.703, 0.6533], ["O", 0.3332, 0.1664, 0.6503], ["O", 0.0315, 0.4486, 0.799], ["Tm", 0.7352, 0.9021, 0.7643], ["Tm", 0.8475, 0.0221, 0.931], ["O", 0.8514, 0.6958, 0.9628], ["O", 0.0295, 0.1512, 0.9022], ["O", 0.5175, 0.3805, 0.7728], ["O", 0.5176, 0.8612, 0.7756], ["Tm", 0.4007, 0.6278, 0.7823], ["O", 0.2465, 0.6599, 0.7634], ["O", 0.9982, 0.0082, 0.6528], ["O", 0.135, 0.8052, 0.8901], ["O", 0.1349, 0.7615, 0.7208], ["O", 0.1699, 0.3473, 0.962], ["O", 0.9964, 0.9877, 0.9651], ["O", 0.1974, 0.8244, 0.8231], ["O", 0.6664, 0.8404, 0.6564], ["Tm", 0.8213, 0.2542, 0.8132], ["O", 0.1512, 0.326, 0.6515], ["O", 0.5967, 0.7693, 0.8446], ["O", 0.4761, 0.3442, 0.9131], ["O", 0.6555, 0.9623, 0.9024], ["Si", 0.7258, 0.5318, 0.8556], ["O", 0.1638, 0.2367, 0.7721], ["Tm", 0.6908, 0.2836, 0.7448], ["Tm", 0.3724, 0.8629, 0.7393], ["Si", 0.0773, 0.2965, 0.8829], ["O", 0.5836, 0.6671, 0.9108], ["O", 0.6157, 0.3861, 0.7155], ["Tm", 0.2594, 0.7559, 0.8656], ["O", 0.8705, 0.1018, 0.7872], ["O", 0.4265, 0.8011, 0.6987], ["O", 0.9709, 0.8762, 0.9156], ["O", 0.3297, 0.6778, 0.9013], ["O", 0.3252, 0.6465, 0.6523], ["O", 0.6496, 0.3382, 0.9609], ["O", 0.6425, 0.6919, 0.7911], ["Si", 0.9973, 0.8439, 0.9502], ["Tm", 0.9565, 0.6192, 0.8126], ["N", 0.9058, 0.3352, 0.7249], ["Tm", 0.9899, 0.1903, 0.739], ["Tm", 0.107, 0.9335, 0.7471], ["N", 0.0928, 0.9963, 0.8552], ["O", 0.1661, 0.3311, 0.71]]}, "structure_after_r2scan": {"lattice_angstrom": [[9.228, 5.328, 0.0], [-9.228, 5.328, 0.0], [0.0, 0.0, 44.489]], "sites_fractional": [["Si", 0.0016, 0.504, 0.6169], ["Si", 0.1679, 0.84, 0.6148], ["Si", 0.9985, 0.9994, 0.6158], ["Si", 0.1656, 0.3309, 0.6152], ["Si", 0.3333, 0.6583, 0.6157], ["Si", 0.3354, 0.1659, 0.6137], ["Si", 0.4984, 0.4937, 0.6179], ["Si", 0.6671, 0.8305, 0.6177], ["Si", 0.4965, 0.9979, 0.6158], ["Si", 0.6649, 0.3278, 0.6152], ["Si", 0.838, 0.6739, 0.6162], ["Si", 0.8285, 0.1616, 0.6167], ["C", 0.1682, 0.6683, 0.6026], ["C", 0.3346, 0.9999, 0.6003], ["C", 0.1659, 0.165, 0.6015], ["C", 0.3331, 0.495, 0.6014], ["C", 0.4996, 0.8305, 0.6032], ["C", 0.5017, 0.3321, 0.601], ["C", 0.6663, 0.6653, 0.6029], ["C", 0.8315, 0.9982, 0.6024], ["C", 0.6654, 0.1627, 0.6016], ["C", 0.8336, 0.5012, 0.6034], ["C", 0.0008, 0.8357, 0.601], ["C", 0.9969, 0.333, 0.6032], ["Si", 0.1669, 0.6668, 0.5597], ["Si", 0.3338, 0.9999, 0.5587], ["Si", 0.1664, 0.1663, 0.5592], ["Si", 0.3337, 0.4989, 0.5594], ["Si", 0.5002, 0.8327, 0.56], ["Si", 0.5004, 0.3336, 0.5592], ["Si", 0.6663, 0.6664, 0.5601], ["Si", 0.8326, 0.9994, 0.5597], ["Si", 0.6662, 0.1656, 0.5593], ["Si", 0.8333, 0.5004, 0.5599], ["Si", 0.9999, 0.8339, 0.5591], ["Si", 0.999, 0.3333, 0.5599], ["C", 0.1667, 0.5, 0.5454], ["C", 0.3333, 0.8333, 0.5454], ["C", 0.1667, 1.0, 0.5454], ["C", 0.3333, 0.3333, 0.5454], ["C", 0.5, 0.6667, 0.5454], ["C", 0.5, 0.1667, 0.5454], ["C", 0.6667, 0.5, 0.5454], ["C", 0.8333, 0.8333, 0.5454], ["C", 0.6667, 1.0, 0.5454], ["C", 0.8333, 0.3333, 0.5454], ["C", 0.0, 0.6667, 0.5454], ["C", 0.0, 0.1667, 0.5454], ["Si", 0.1667, 0.5, 0.5028], ["Si", 0.3333, 0.8333, 0.5028], ["Si", 0.1667, 1.0, 0.5028], ["Si", 0.3333, 0.3333, 0.5028], ["Si", 0.5, 0.6667, 0.5028], ["Si", 0.5, 0.1667, 0.5028], ["Si", 0.6667, 0.5, 0.5028], ["Si", 0.8333, 0.8333, 0.5028], ["Si", 0.6667, 1.0, 0.5028], ["Si", 0.8333, 0.3333, 0.5028], ["Si", 0.0, 0.6667, 0.5028], ["Si", 0.0, 0.1667, 0.5028], ["C", 0.1667, 0.6667, 0.4886], ["C", 0.3333, 0.0, 0.4886], ["C", 0.1667, 0.1667, 0.4886], ["C", 0.3333, 0.5, 0.4886], ["C", 0.5, 0.8333, 0.4886], ["C", 0.5, 0.3333, 0.4886], ["C", 0.6667, 0.6667, 0.4886], ["C", 0.8333, 0.0, 0.4886], ["C", 0.6667, 0.1667, 0.4886], ["C", 0.8333, 0.5, 0.4886], ["C", 0.0, 0.8333, 0.4886], ["C", 0.0, 0.3333, 0.4886], ["Si", 0.1667, 0.6667, 0.4462], ["Si", 0.3333, 0.0, 0.4462], ["Si", 0.1667, 0.1667, 0.4462], ["Si", 0.3333, 0.5, 0.4462], ["Si", 0.5, 0.8333, 0.4462], ["Si", 0.5, 0.3333, 0.4462], ["Si", 0.6667, 0.6667, 0.4462], ["Si", 0.8333, 0.0, 0.4462], ["Si", 0.6667, 0.1667, 0.4462], ["Si", 0.8333, 0.5, 0.4462], ["Si", 0.0, 0.8333, 0.4462], ["Si", 0.0, 0.3333, 0.4462], ["C", 1.0, 0.5, 0.4322], ["C", 0.1667, 0.8333, 0.4322], ["C", 0.0, 0.0, 0.4322], ["C", 0.1667, 0.3333, 0.4322], ["C", 0.3333, 0.6667, 0.4322], ["C", 0.3333, 0.1667, 0.4322], ["C", 0.5, 0.5, 0.4322], ["C", 0.6667, 0.8333, 0.4322], ["C", 0.5, 1.0, 0.4322], ["C", 0.6667, 0.3333, 0.4322], ["C", 0.8333, 0.6667, 0.4322], ["C", 0.8333, 0.1667, 0.4322], ["Si", 1.0, 0.5, 0.3896], ["Si", 0.1667, 0.8333, 0.3896], ["Si", 0.0, 0.0, 0.3896], ["Si", 0.1667, 0.3333, 0.3896], ["Si", 0.3333, 0.6667, 0.3896], ["Si", 0.3333, 0.1667, 0.3896], ["Si", 0.5, 0.5, 0.3896], ["Si", 0.6667, 0.8333, 0.3896], ["Si", 0.5, 1.0, 0.3896], ["Si", 0.6667, 0.3333, 0.3896], ["Si", 0.8333, 0.6667, 0.3896], ["Si", 0.8333, 0.1667, 0.3896], ["C", 0.1667, 0.6667, 0.3754], ["C", 0.3333, 0.0, 0.3754], ["C", 0.1667, 0.1667, 0.3754], ["C", 0.3333, 0.5, 0.3754], ["C", 0.5, 0.8333, 0.3754], ["C", 0.5, 0.3333, 0.3754], ["C", 0.6667, 0.6667, 0.3754], ["C", 0.8333, 0.0, 0.3754], ["C", 0.6667, 0.1667, 0.3754], ["C", 0.8333, 0.5, 0.3754], ["C", 0.0, 0.8333, 0.3754], ["C", 0.0, 0.3333, 0.3754], ["H", 0.1667, 0.6667, 0.3514], ["H", 0.3333, 0.0, 0.3514], ["H", 0.1667, 0.1667, 0.3514], ["H", 0.3333, 0.5, 0.3514], ["H", 0.5, 0.8333, 0.3514], ["H", 0.5, 0.3333, 0.3514], ["H", 0.6667, 0.6667, 0.3514], ["H", 0.8333, 0.0, 0.3514], ["H", 0.6667, 0.1667, 0.3514], ["H", 0.8333, 0.5, 0.3514], ["H", 0.0, 0.8333, 0.3514], ["H", 0.0, 0.3333, 0.3514], ["Si", 0.9986, 0.501, 0.9985], ["Si", 0.1661, 0.8342, 0.001], ["Si", 0.0002, 0.0009, 0.0024], ["Si", 0.1665, 0.3348, 0.9994], ["Si", 0.3297, 0.6645, 0.0007], ["Si", 0.3344, 0.1681, 0.0011], ["Si", 0.4985, 0.5043, 0.0004], ["Si", 0.6718, 0.8368, 0.0006], ["Si", 0.4992, 0.9967, 0.9982], ["Si", 0.6625, 0.3324, 0.9979], ["Si", 0.8337, 0.6683, 0.0019], ["Si", 0.8348, 0.1692, 0.9989], ["C", 0.1648, 0.6677, 0.0141], ["C", 0.3341, 0.9996, 0.0138], ["C", 0.1664, 0.168, 0.014], ["C", 0.331, 0.4995, 0.0146], ["C", 0.5006, 0.832, 0.0133], ["C", 0.5001, 0.3362, 0.014], ["C", 0.6684, 0.6689, 0.0146], ["C", 0.8354, 0.0033, 0.0146], ["C", 0.6655, 0.1667, 0.0124], ["C", 0.8309, 0.4991, 0.0129], ["C", 1.0, 0.8343, 0.0154], ["C", 0.0003, 0.3354, 0.0134], ["Si", 0.1662, 0.6666, 0.0565], ["Si", 0.3339, 0.9996, 0.0564], ["Si", 0.1665, 0.1673, 0.0567], ["Si", 0.3325, 0.4995, 0.0567], ["Si", 0.5001, 0.8332, 0.0562], ["Si", 0.5004, 0.334, 0.0563], ["Si", 0.6668, 0.6669, 0.0568], ["Si", 0.8336, 0.0008, 0.0568], ["Si", 0.6663, 0.1668, 0.0556], ["Si", 0.8324, 0.499, 0.0561], ["Si", 0.9999, 0.8333, 0.0574], ["Si", 0.0001, 0.3339, 0.056], ["C", 0.1667, 0.5, 0.0706], ["C", 0.3333, 0.8333, 0.0706], ["C", 0.1667, 1.0, 0.0706], ["C", 0.3333, 0.3333, 0.0706], ["C", 0.5, 0.6667, 0.0706], ["C", 0.5, 0.1667, 0.0706], ["C", 0.6667, 0.5, 0.0706], ["C", 0.8333, 0.8333, 0.0706], ["C", 0.6667, 1.0, 0.0706], ["C", 0.8333, 0.3333, 0.0706], ["C", 0.0, 0.6667, 0.0706], ["C", 0.0, 0.1667, 0.0706], ["Si", 0.1667, 0.5, 0.1132], ["Si", 0.3333, 0.8333, 0.1132], ["Si", 0.1667, 1.0, 0.1132], ["Si", 0.3333, 0.3333, 0.1132], ["Si", 0.5, 0.6667, 0.1132], ["Si", 0.5, 0.1667, 0.1132], ["Si", 0.6667, 0.5, 0.1132], ["Si", 0.8333, 0.8333, 0.1132], ["Si", 0.6667, 1.0, 0.1132], ["Si", 0.8333, 0.3333, 0.1132], ["Si", 0.0, 0.6667, 0.1132], ["Si", 0.0, 0.1667, 0.1132], ["C", 0.1667, 0.6667, 0.1274], ["C", 0.3333, 0.0, 0.1274], ["C", 0.1667, 0.1667, 0.1274], ["C", 0.3333, 0.5, 0.1274], ["C", 0.5, 0.8333, 0.1274], ["C", 0.5, 0.3333, 0.1274], ["C", 0.6667, 0.6667, 0.1274], ["C", 0.8333, 0.0, 0.1274], ["C", 0.6667, 0.1667, 0.1274], ["C", 0.8333, 0.5, 0.1274], ["C", 0.0, 0.8333, 0.1274], ["C", 0.0, 0.3333, 0.1274], ["Si", 0.1667, 0.6667, 0.1698], ["Si", 0.3333, 0.0, 0.1698], ["Si", 0.1667, 0.1667, 0.1698], ["Si", 0.3333, 0.5, 0.1698], ["Si", 0.5, 0.8333, 0.1698], ["Si", 0.5, 0.3333, 0.1698], ["Si", 0.6667, 0.6667, 0.1698], ["Si", 0.8333, 0.0, 0.1698], ["Si", 0.6667, 0.1667, 0.1698], ["Si", 0.8333, 0.5, 0.1698], ["Si", 0.0, 0.8333, 0.1698], ["Si", 0.0, 0.3333, 0.1698], ["C", 1.0, 0.5, 0.1838], ["C", 0.1667, 0.8333, 0.1838], ["C", 0.0, 0.0, 0.1838], ["C", 0.1667, 0.3333, 0.1838], ["C", 0.3333, 0.6667, 0.1838], ["C", 0.3333, 0.1667, 0.1838], ["C", 0.5, 0.5, 0.1838], ["C", 0.6667, 0.8333, 0.1838], ["C", 0.5, 1.0, 0.1838], ["C", 0.6667, 0.3333, 0.1838], ["C", 0.8333, 0.6667, 0.1838], ["C", 0.8333, 0.1667, 0.1838], ["Si", 1.0, 0.5, 0.2264], ["Si", 0.1667, 0.8333, 0.2264], ["Si", 0.0, 0.0, 0.2264], ["Si", 0.1667, 0.3333, 0.2264], ["Si", 0.3333, 0.6667, 0.2264], ["Si", 0.3333, 0.1667, 0.2264], ["Si", 0.5, 0.5, 0.2264], ["Si", 0.6667, 0.8333, 0.2264], ["Si", 0.5, 1.0, 0.2264], ["Si", 0.6667, 0.3333, 0.2264], ["Si", 0.8333, 0.6667, 0.2264], ["Si", 0.8333, 0.1667, 0.2264], ["C", 0.1667, 0.6667, 0.2406], ["C", 0.3333, 0.0, 0.2406], ["C", 0.1667, 0.1667, 0.2406], ["C", 0.3333, 0.5, 0.2406], ["C", 0.5, 0.8333, 0.2406], ["C", 0.5, 0.3333, 0.2406], ["C", 0.6667, 0.6667, 0.2406], ["C", 0.8333, 0.0, 0.2406], ["C", 0.6667, 0.1667, 0.2406], ["C", 0.8333, 0.5, 0.2406], ["C", 0.0, 0.8333, 0.2406], ["C", 0.0, 0.3333, 0.2406], ["H", 0.1667, 0.6667, 0.2646], ["H", 0.3333, 0.0, 0.2646], ["H", 0.1667, 0.1667, 0.2646], ["H", 0.3333, 0.5, 0.2646], ["H", 0.5, 0.8333, 0.2646], ["H", 0.5, 0.3333, 0.2646], ["H", 0.6667, 0.6667, 0.2646], ["H", 0.8333, 0.0, 0.2646], ["H", 0.6667, 0.1667, 0.2646], ["H", 0.8333, 0.5, 0.2646], ["H", 0.0, 0.8333, 0.2646], ["H", 0.0, 0.3333, 0.2646], ["O", 0.3344, 0.1667, 0.9648], ["O", 0.227, 0.3672, 0.8942], ["O", 0.7589, 0.5041, 0.8895], ["Si", 0.6433, 0.6476, 0.8274], ["Tm", 0.4423, 0.5847, 0.6908], ["Tm", 0.6326, 0.9744, 0.6843], ["O", 0.6626, 0.317, 0.6521], ["O", 0.3133, 0.1292, 0.7123], ["Tm", 0.504, 0.7583, 0.9349], ["Si", 0.114, 0.4359, 0.8324], ["Tm", 0.9878, 0.3291, 0.6782], ["O", 0.0364, 0.0172, 0.7142], ["O", 0.3182, 0.655, 0.964], ["O", 0.7549, 0.1222, 0.8565], ["O", 0.4467, 0.5263, 0.7429], ["O", 0.3367, 0.0749, 0.8219], ["O", 0.6209, 0.1495, 0.7929], ["O", 0.0134, 0.5159, 0.6552], ["O", 0.472, 0.9282, 0.8555], ["Tm", 0.6881, 0.5628, 0.7496], ["Tm", 0.4338, 0.9429, 0.8048], ["O", 0.2601, 0.0482, 0.9095], ["N", 0.499, 0.4831, 0.6558], ["Si", 0.1741, 0.9288, 0.8268], ["Si", 0.1267, 0.9169, 0.8906], ["Tm", 0.4867, 0.1684, 0.6832], ["O", 0.4928, 0.0029, 0.6529], ["O", 0.6907, 0.8496, 0.9638], ["O", 0.0565, 0.5208, 0.8541], ["O", 0.8429, 0.1628, 0.9626], ["N", 0.5532, 0.4697, 0.8416], ["O", 0.0667, 0.9077, 0.7977], ["Tm", 0.4773, 0.1425, 0.9333], ["Tm", 0.2439, 0.2267, 0.9285], ["Tm", 0.152, 0.4942, 0.9345], ["O", 0.8187, 0.1547, 0.6544], ["O", 0.6011, 0.161, 0.893], ["N", 0.764, 0.3902, 0.836], ["Tm", 0.691, 0.5059, 0.675], ["Si", 0.6103, 0.026, 0.8768], ["O", 0.4919, 0.9861, 0.9613], ["O", 0.5046, 0.5265, 0.9644], ["O", 0.1415, 0.8345, 0.9638], ["O", 0.1716, 0.8554, 0.6512], ["N", 0.8504, 0.5097, 0.7697], ["Tm", 0.8528, 0.8525, 0.6887], ["Tm", 0.6513, 0.518, 0.9333], ["O", 0.9769, 0.3208, 0.9039], ["O", 0.3133, 0.9547, 0.7673], ["Tm", 0.5299, 0.2778, 0.8143], ["O", 0.2883, 0.5383, 0.8299], ["O", 0.8665, 0.7918, 0.7482], ["O", 0.8077, 0.6667, 0.837], ["Tm", 0.1775, 0.1569, 0.6786], ["Tm", 0.0327, 0.5242, 0.747], ["O", 0.5541, 0.0681, 0.7179], ["Tm", 0.0574, 0.0979, 0.8134], ["O", 0.6686, 0.6528, 0.7051], ["O", 0.0024, 0.5052, 0.9622], ["N", 0.0484, 0.2627, 0.845], ["Tm", 0.2046, 0.7173, 0.6753], ["Tm", 0.4435, 0.5256, 0.8799], ["Tm", 0.3478, 0.2938, 0.7429], ["O", 0.7736, 0.9737, 0.7199], ["Tm", 0.815, 0.3384, 0.882], ["O", 0.852, 0.693, 0.6532], ["O", 0.3379, 0.1611, 0.6501], ["O", 0.0278, 0.422, 0.8005], ["Tm", 0.7328, 0.8757, 0.7633], ["Tm", 0.8396, 0.0185, 0.9325], ["O", 0.8517, 0.6901, 0.9634], ["O", 0.0236, 0.1111, 0.9018], ["O", 0.5286, 0.3422, 0.7715], ["O", 0.5157, 0.8331, 0.7757], ["Tm", 0.3978, 0.5995, 0.7842], ["O", 0.2487, 0.6306, 0.7624], ["O", 0.9944, 0.9998, 0.6527], ["O", 0.1598, 0.7847, 0.8902], ["O", 0.1369, 0.7411, 0.7209], ["O", 0.1709, 0.3356, 0.962], ["O", 0.9989, 0.9818, 0.9638], ["O", 0.2005, 0.7893, 0.8233], ["O", 0.6747, 0.8355, 0.6552], ["Tm", 0.8218, 0.2216, 0.8139], ["O", 0.1522, 0.3181, 0.6519], ["O", 0.5724, 0.7273, 0.844], ["O", 0.4621, 0.3495, 0.9121], ["O", 0.6416, 0.9471, 0.9047], ["Si", 0.7185, 0.5021, 0.8545], ["O", 0.1671, 0.2018, 0.773], ["Tm", 0.6829, 0.2596, 0.7456], ["Tm", 0.373, 0.8381, 0.7393], ["Si", 0.0617, 0.2564, 0.8835], ["O", 0.6021, 0.6595, 0.9098], ["O", 0.6152, 0.3673, 0.7146], ["Tm", 0.2724, 0.7192, 0.865], ["O", 0.8735, 0.0719, 0.7871], ["O", 0.4288, 0.7788, 0.6988], ["O", 0.9831, 0.8474, 0.9151], ["O", 0.334, 0.6399, 0.9021], ["O", 0.3233, 0.6353, 0.6521], ["O", 0.6473, 0.3315, 0.9607], ["O", 0.6409, 0.6643, 0.7909], ["Si", 0.0004, 0.8341, 0.9506], ["Tm", 0.952, 0.5928, 0.8125], ["N", 0.904, 0.3119, 0.7253], ["Tm", 0.9929, 0.1693, 0.7393], ["Tm", 0.1066, 0.9092, 0.7469], ["N", 0.0946, 0.9599, 0.8557], ["O", 0.1768, 0.3184, 0.7107]]}, "definitions": "The barrier for holes is the channel's valence edge less the insulator's, and that for electrons is the insulator's conduction edge less the channel's. By our own rule, the glass's valence edge passes over one filled level for every 20 anions, which in oxides usually puts it 0.2 to 0.7 eV under the highest, and with nitrogen can put it further. Its conduction edge passes over up to as many empty levels that are spread over fewer than ten atoms.", "run_times": ["r²SCAN and HSE06 on the channel's crystal in our DFT code (8 atoms): 8 s on 16 vCPUs (Intel Xeon).", "melt, quench and vibrations of the glass with PET-MAD, 6 runs (101 atoms): 1,904 to 4,899 s each on 4 vCPUs (AMD EPYC).", "r²SCAN relaxation of the glass in our DFT code, 6 runs (101 atoms): 427 to 853 s each on 16 vCPUs (Intel Xeon).", "levels of the glass in our DFT code, once with HSE06 and twice with dielectric-dependent PBE0, 6 runs (101 atoms): 303 to 418 s each on 16 vCPUs (Intel Xeon).", "melt and quench of the insulator on the channel with PET-MAD, 10 runs (278 atoms): 1,400 to 1,876 s each on 16 vCPUs (AMD EPYC).", "r²SCAN relaxation of the stack in our DFT code, 10 runs (374 atoms): 237 to 571 s each on 16 vCPUs (Intel Xeon)."]}